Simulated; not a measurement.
{"title": "Cl₂ breaking its Cl–Cl bond, on bare ZrN(100)", "sort": "an etchant's dissociation", "process": "chemical etching, by neutral molecules or atoms in a vacuum, with no ions, light or solvent", "equation": "the surface + Cl₂(g) → 2 Cl (each on 1 Zr)", "notation": "A star marks an atom that is bound to the rest of the solid, a dot a dangling bond, and (g) one molecule or atom in the gas.", "surface": "bare ZrN(100).", "molecules": ["Cl₂, chlorine"], "series": [{"series": "A molecule breaks one of its bonds on a bare surface (the surface: bare ZrN(100))", "what_changes": "the etchant", "here": "Cl₂"}, {"series": "A molecule breaks one of its bonds on a bare surface (the etchant: Cl₂)", "what_changes": "the surface and its site", "here": "bare ZrN(100)"}], "method": {"slab": "The slab was cut from the bulk crystal, with 4 atomic layers. The lowest 2 are held at the bulk's places. For this record DFT relaxed all but the 52 held atoms of the slab's 104 (Zr₅₂N₅₂), in a periodic cell of 11.67 by 11.67 Å at 90° (1.36 nm²) that is 22.5 Å high.", "dft": "Plane-wave PAW DFT, with a cutoff of 510 eV (around which the plane waves fade out), a 3×3 mesh of k-points centred on Γ, Gaussian smearing of 0.2 eV and a dipole correction. Each gas is one molecule in a box, at the same cutoff. Structures were converged on r²SCAN+rVV10's own forces, to 0.03 eV/Å unless a doubt says otherwise, by our optimiser, in which a learned potential only chooses the next point. Each energy is then a single point with a search for lower electronic states, magnetic ones included. The values in rev-vdW-DF2 and RPBE are such single points on r²SCAN+rVV10's structures, and not those methods' own minima or saddles. RPBE has no dispersion term, so can put a state that dispersion binds, as it does a large adsorbed molecule, far too high.", "search": "Paths were searched with the potential PET-MAD (PET-MAD-S 1.6, learned from r²SCAN without spin), with D3(BJ) added. From 3 choices of reacting atoms it relaxed 80 poses with the bonds half made, tried to climb from 16 of them to saddles, and drove the bonds from 10 other starts, and found 10 paths, repeats included. The choices were of these sorts: with only Cl drawn to Zr; with Cl drawn to Zr and Cl to N; with Cl drawn to Zr and Cl to Zr. One of the lowest paths was then tried in DFT. A lower path, or another reaction altogether, may exist. Any barrier between the gas and the path's start wasn't searched for in DFT. Beside those counts, a second search from 40 new starts, with another learned potential, offered DFT no further path. The lowest product was sought from poses of the whole gas, and then by 373 relaxations in another learned potential, with the fragments set down at random sites or as in like cases' products. DFT relaxed 4 of the forms that those searches gave. The times that are listed leave out those searches' runs on the potentials.", "zero_point_terms": "They are harmonic, from the vibrations of 12 atoms at and around the reacting bonds, with all the others held."}, "known_errors": ["This sort of step hasn't been checked against measurements. Where 17 saddles from the same search were set against experiments, mostly for small molecules on silicon and metals, r²SCAN+rVV10's energy from the gas was off by 0.38 eV on average (70% of their mean size), and too low in 16. In a related check of 14 measured bonds of H, O, Cl and I atoms to metals, r²SCAN+rVV10 overbound by a mean 12% (28% in the four with a halogen), where RPBE erred by 5%.", "In a random 44 steps with a whole barrier, a harder search from another seed moved that by a mean 0.04 eV (3%), and lowered no highest saddle by over 0.05 eV, but in two it found only a barrier 0.3 or 0.5 eV (5 or 48%) higher. Of eight with a partial or stray path, it lowered one by 1.05 eV (75% of those barriers' mean). Of 11 with no barrier, it gave a saddle in one. ", "Energies are electronic ones, extrapolated to no smearing, with no zero-point, thermal or entropy terms and no spin–orbit coupling. They hold for this slab and coverage, and the slab's size wasn't varied for this case."], "doubts": ["Some of these results are doubtful; see the notes after them."], "reacting_bonds": {"mechanism_searched": "One Cl–Cl bond parts. The halves were drawn towards open atoms of the surface, but are free to end anywhere, or to part further.", "site_and_mechanism": "with Cl drawn to Zr and Cl to Zr", "bonds_to_break": ["Cl105–Cl106"], "pairs_that_the_search_drew_together": ["Zr79–Cl105", "Zr80–Cl106"]}, "outcome": "No barrier was found along this path. DFT followed it downhill to the reacted state. It starts 2.83 eV below the reactants apart, with the gas's nearest atom 3.7 Å from one of the surface's.", "values": [{"quantity": "barrier from the path's start to its end", "definition": "No saddle was found, in r²SCAN+rVV10. The other methods didn't test that.", "eV": {"r²SCAN+rVV10": 0.0}}, {"quantity": "reaction energy", "definition": "The energy of the path's end less that of the reactants apart. It's negative where the step releases energy. The product is the minimum in which this path ends, and may not be the lowest.", "eV": {"r²SCAN+rVV10": -7.09, "rev-vdW-DF2": -6.31, "RPBE": -5.89}, "agreement": "The slab's 2 methods with dispersion agree on the sign, and span 0.78 eV, or 11% of r²SCAN+rVV10's value. RPBE, without dispersion, has the same sign as r²SCAN+rVV10.", "zero_point_term_to_add_eV": {"r²SCAN+rVV10": 0.03}}], "notes": ["A separate search over sites and conformers found no product of this equation alone that lies more than 0.05 eV below this path's.", "rev-vdW-DF2's values are less sure, since the program warned of the surface before the step and the path's end (density in vacuum).", "RPBE's values are less sure, since the program warned of the surface before the step and the path's end (density in vacuum)."], "states": {"about": "All of these are r²SCAN+rVV10's, unless a key names another method. An atom's number is its place in the cell, and a bonded neighbour is any atom within about 1.3 times the sum of the covalent radii, which at a saddle can be a mere contact. Energies count from the surface before the step, with any arriving gas far away. Where a molecule has no bound empty level, its LUMO is a state of its box. A d band's centre is taken from 10 eV below the Fermi level to 5 eV above. The dipole is the whole cell's, and is positive where its positive end is on top.", "in_order": [{"state": "the surface before the step", "is": "a minimum", "bonded_neighbours_Å": {"Zr79": "N66 2.17, N92 2.29, N104 2.29, N102 2.29, N101 2.29", "Zr80": "N67 2.17, N92 2.29, N102 2.29, N93 2.29, N94 2.29"}, "bader_charges_e": {"Zr79": 1.99, "Zr80": 1.99}, "work_function_eV": 2.3, "d_band_centres_from_the_fermi_level_eV": {"Zr79": 0.77, "Zr80": 0.77}, "dipole_e_Å": 0.31}, {"state": "the arriving gas", "is": "a molecule of Cl₂", "lengths_Å": {"Cl105–Cl106": 1.99}, "bonded_neighbours_Å": {"Cl105": "Cl106 1.99", "Cl106": "Cl105 1.99"}, "bader_charges_e": {"Cl105": 0.0, "Cl106": 0.0}, "homo_lumo_gap_eV": {"r²SCAN+rVV10": 3.47}}, {"state": "the path's start", "is": "no minimum, but the point from which DFT's free relaxation began, as the potential's search placed it", "energy_eV": -2.83, "lengths_Å": {"Cl105–Cl106": 5.47, "Zr79–Cl105": 4.07, "Zr80–Cl106": 3.66}}, {"state": "the path's end", "is": "a minimum", "energy_eV": -7.09, "lengths_Å": {"Cl105–Cl106": 6.54, "Zr79–Cl105": 4.22, "Zr80–Cl106": 2.47}, "bonded_neighbours_Å": {"Zr79": "N66 2.16, N104 2.29, N102 2.29, N101 2.29, N92 2.29", "Zr80": "N93 2.30, N92 2.30, N102 2.30, N94 2.30, N67 2.34, Cl106 2.47", "Cl105": "Zr91 2.47", "Cl106": "Zr80 2.47"}, "bader_charges_e": {"Zr79": 2.06, "Zr80": 2.21, "Cl105": -0.75, "Cl106": -0.75, "sum over the atoms from the gas": -1.5}, "work_function_eV": 3.7, "dipole_e_Å": -0.75, "other_bonds_since_the_reactants": "Zr91–Cl105 formed"}]}, "structures": {"about": "Positions in Å of the reacting groups and the atoms that hold them, with the vacuum along +z. The minima and saddles are r²SCAN+rVV10's. The slab is periodic in its plane, so two bonded atoms may be printed a cell apart.", "the path's start": "N66 9.88 8.98 10.71; N67 11.67 11.67 10.74; Zr79 9.88 8.96 12.94; Zr80 11.69 11.68 13.02; Zr91 8.09 6.29 12.84; N92 12.12 9.43 12.90; N93 13.93 12.12 12.88; N94 11.22 13.92 12.89; N101 7.63 8.53 12.89; N102 9.43 11.22 12.91; N104 10.33 6.73 12.87; Cl105 9.08 7.79 16.75; Cl106 12.54 12.01 16.57", "the path's end": "N66 9.87 8.98 10.63; N67 11.67 11.67 10.66; Zr79 9.87 8.98 12.79; Zr80 11.67 11.67 13.00; Zr91 8.08 6.28 13.00; N92 12.12 9.42 12.86; N93 13.92 12.12 12.85; N94 11.22 13.92 12.86; N101 7.63 8.54 12.86; N102 9.42 11.22 12.86; N104 10.33 6.74 12.86; Cl105 8.05 6.27 15.47; Cl106 11.71 11.69 15.47"}, "notes_on_the_results": {"doubts": ["The program warned of the electronic state or energy of the surface before the step (density in vacuum).", "The program warned of the electronic state or energy of the path's start (density in vacuum).", "The program warned of the electronic state or energy of the path's end (density in vacuum)."]}, "run_times": ["search for the step's paths with the learned potential PET-MAD and D3(BJ) (106 atoms): 521 s on 16 vCPUs (Intel Xeon).", "starts for a second search with the learned potential PET-MAD and D3(BJ) (106 atoms): 336 s on 8 vCPUs (AMD EPYC).", "searches for saddles and their ends with a learned potential, and not DFT (106 atoms): 21 s on one shared H100.", "r²SCAN+rVV10 relaxation, with the learned potential PET-MAD choosing the steps, 5 runs (104 to 106 atoms): 236 to 307 s each on 16 vCPUs (AMD EPYC 9755, Intel Xeon 6975P-C).", "r²SCAN+rVV10 single point, with a search for lower electronic states, 7 runs (104 to 106 atoms): 1,162 to 1,484 s each on 16 vCPUs (AMD EPYC, AMD EPYC 9755, Intel Xeon).", "r²SCAN+rVV10 relaxation of a molecule in the DFT code, with the learned potential PET-MAD choosing the steps (2 atoms): 10 s on 8 vCPUs (AMD EPYC).", "r²SCAN+rVV10 single point of a molecule in the DFT code, with a search for lower electronic states (2 atoms): 13 s on 8 vCPUs (AMD EPYC).", "r²SCAN+rVV10 search for saddles and their ends in the DFT code, with the learned potential PET-MAD choosing the steps (106 atoms): 1,247 s on 16 vCPUs (AMD EPYC).", "rev-vdW-DF2 single point of a molecule in the DFT code, with a search for lower electronic states (2 atoms): 9 s on 8 vCPUs (AMD EPYC).", "RPBE single point of a molecule in the DFT code, with a search for lower electronic states (2 atoms): 5 s on 8 vCPUs (AMD EPYC).", "rev-vdW-DF2 single point, with a search for lower electronic states, 2 runs (104 to 106 atoms): 455 to 1,206 s each on 16 vCPUs (Intel Xeon).", "RPBE single point, with a search for lower electronic states, 2 runs (104 to 106 atoms): 561 to 860 s each on 16 vCPUs (AMD EPYC, Intel Xeon).", "r²SCAN+rVV10 force constants by finite differences in the DFT code, 2 runs (104 to 106 atoms): 2,437 to 3,698 s each on 16 vCPUs (AMD EPYC, Intel Xeon).", "r²SCAN+rVV10 force constants by finite differences in the DFT code (2 atoms): 23 s on 8 vCPUs (AMD EPYC)."]}